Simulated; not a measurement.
{"formula": "SrPuIrO6", "space_group": "P-31c", "property": "magnetic ground state among collinear orders", "method": {"name": "r²SCAN", "program": "dft", "known_error": "On compounds of Ce, Yb and the actinides in our tests, it told rightly whether a magnet has a net moment or is an antiferromagnet in 29 of 41, and gave moments to 30 of 43 that have no magnetic order."}, "notes": ["The moments are spins alone, and a site's is that within a sphere whose radius is about 0.4 of its atom's shortest bond. That holds only a third to three quarters of a 4d or 5d ion's spin.", "The values with spin–orbit coupling rest on a further run, with no atom moved and the spins started along c. All the others leave it out. A small change in an actinide's spin doesn't show that the coupling matters little.", "A partly filled 5f shell has several states in r²SCAN, and a calculation can end in one that is up to 0.1 eV per atom above the lowest, with another gap and another ranking of the magnetic orders.", "The moments on plutonium are the spins alone, without the orbital moment, which opposes the spin and is usually as large or larger. The real moments on plutonium, and their order, may be quite different, or they may vanish.", "r²SCAN puts the filled 5f levels of plutonium too high and the empty ones too low, so the real gap may be much wider than r²SCAN's, as it was by 1.5 to 2 eV in our tests of three dioxides.", "The ground state's band edges weren't searched for again with spin–orbit coupling, so its gap with that may be too wide. The ground state's two gaps alone don't show whether spin–orbit coupling has inverted the bands.", "With spin–orbit coupling a gap in r²SCAN is usually too narrow, unless the bands are inverted, so it needn't be nearer the real one than the gap without.", "The magnetic orders were compared without spin–orbit coupling, which is strong on Ir, and can change which is lowest."], "caution": "Some of these results are doubtful; see the notes after them.", "values": {"magnetic_order": "antiferromagnetic", "kind_of_order_is_decided_in_this_method": true, "net_moment_μB_per_formula_unit": 0.0, "site_moments_μB": {"Pu": [2.78, -2.78], "Ir": [0.79, -0.79], "O": {"from": -0.19, "to": 0.19}}, "with_spin_orbit": {"sizes_of_spin_moments_μB": {"Pu": 2.56, "Ir": 0.69, "O": {"from": 0.03, "to": 0.17}}}, "without_it_on_the_same_k_points": {"sizes_of_spin_moments_μB": {"Pu": 2.78, "Ir": 0.79, "O": {"from": 0.04, "to": 0.19}}}, "list_of_orders": [{"order": "spins opposed in all of the Ir–Pu pairs at 3.09 Å and none at 5.46 Å", "energy_meV_per_magnetic_atom": -2.0}, {"order": "spins opposed in all of the Ir–Pu pairs at 3.09 Å and half at 5.46 Å", "energy_meV_per_magnetic_atom": -1.1}, {"order": "Ir opposed to Pu (spins opposed in all of the Ir–Pu pairs at 3.09 Å and all at 5.46 Å)", "energy_meV_per_magnetic_atom": 0}, {"order": "the ground state's order (spins opposed in 2/3 of the Ir–Pu pairs at 3.09 Å and half at 5.46 Å)", "energy_meV_per_magnetic_atom": 20}]}, "structure": {"cell": {"a": 5.418, "c": 10.729}, "sites": [["Sr", "2b", 0, 0, 0], ["Pu", "2c", "1/3", "2/3", 0.25], ["Ir", "2d", "2/3", "1/3", 0.25], ["O", "12i", 0.0244, 0.3772, 0.6466]], "relaxed_in": "r²SCAN", "starting_structure": "a calculated one from the Alexandria database"}, "ground_state": {"method": "r²SCAN", "program": "dft", "energy_above_hull_meV_per_atom": 99}, "notes_on_the_results": {"notes": ["By their coarse meshes of k-points, the list's energies can be several meV off.", "Spins are opposed in 2/3 of the Ir–Pu pairs at 3.13 Å.", "This is the lowest state found from 14 collinear starts. The list's distances and energies, per Pu or Ir atom, are from rougher runs with fewer k-points, on the structure relaxed from parallel spins. With the two compared states relaxed and with the full k-points, this state lies 14.3 meV per Pu or Ir atom below the state that parallel spins led to. The order that is lowest in the list has no final run to set against this one, so the pattern of the opposed spins is in doubt. Some spins of a parallel start turned over by themselves, so there is no relaxed parallel state to compare with. The list leaves out further states, from +37 up.", "In its magnetic order, a distortion strains the crystal by up to 0.6% and shifts atoms by up to 0.04 Å, which is averaged out in the structure that is given. Before that averaging, Ir has 6 O at 1.94 to 2.00 Å; Pu has 6 O at 2.11 to 2.17 Å."]}}